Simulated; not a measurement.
{"formula": "Mg2Au3Zn", "space_group": "P4/mmm", "property": "Bader charges", "method": {"name": "r²SCAN, with Bader's analysis of the density", "program": "our DFT code", "known_error": "In our tests on over 100 crystals, our DFT code's and VASP's mean charges of an element differed by 0.01 e in the median, and by about 0.3 e at most, in perchlorates, where our DFT code's match a calculation with all the electrons."}, "notes": ["Sites are numbered by element in the order of the structure's list, and are given only where an element's atoms differ by 0.05 e or more.", "A Bader charge is not an oxidation state: in a salt it's usually smaller, and in an alloy it also counts how the atoms share the space.", "Our own script averages the atoms' charges, and gives any maximum of the density on a bond between two like atoms of a non-metal or metalloid to those atoms.", "Electrons between the atoms, as in an electride, count as an atom's unless the density has a maximum there.", "The values leave out spin–orbit coupling."], "structure": {"cell": {"a": 3.234, "c": 9.658}, "sites": [["Mg", "2g", 0, 0, 0.1722], ["Au", "1c", 0.5, 0.5, 0], ["Au", "2h", 0.5, 0.5, 0.3436], ["Zn", "1b", 0, 0, 0.5]], "relaxed_in": "r²SCAN", "starting_structure": "a calculated one from the Alexandria database"}, "values": {"mean_charges_e": {"Mg": 1.63, "Au": -1.27, "Zn": 0.57}, "charges_of_unlike_sites_e": {"Au1": -1.59, "Au2": -1.11}, "mean_basin_volumes_Å3": {"Mg": 5.6, "Au": 26.0, "Zn": 11.8}}, "ground_state": {"method": "r²SCAN", "program": "our DFT code", "energy_above_hull_meV_per_atom": 3, "magnetic_order": "none"}, "run_times": {"this_property": ["Our DFT code, r²SCAN single point with Bader charges (6 atoms, 864 k-points): 14 s on 4 vCPUs (AMD EPYC)."]}}